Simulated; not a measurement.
{"formula": "V2PtGe", "space_group": "P4/mmm", "property": "altermagnetism and spin splitting", "method": {"name": "r²SCAN", "program": "The DFT code and BoltzTraP2 26.3.1", "known_error": "Its classing of a given order agreed with a second analysis for all 137 antiferromagnets in our tests, and r²SCAN overstated the largest splitting by 40% in the one metal that we set against photoemission (Yang et al., arXiv:2405.12575)."}, "notes": ["In the calculated order, spins are opposed in all of the V–V pairs at 2.65 Å and in none at 3.74 Å. The real crystal's pattern can be another.", "The remaining notes are on the crystal's structure and ground state.", "r²SCAN can give a metal moments that are too large, or that the real one lacks, and can choose the wrong order."], "structure": {"cell": {"a": 3.743, "c": 4.088}, "sites": [["V", "2e", 0, 0.5, 0.5], ["Pt", "1a", 0, 0, 0], ["Ge", "1c", 0.5, 0.5, 0]], "relaxed_in": "r²SCAN", "starting_structure": "a calculated one from the Alexandria database"}, "values": {"is_altermagnet": true, "largest_spin_moment_within_a_sphere_μB": 1.49, "wave_type": "d", "mean_splitting_in_the_top_1_eV_of_filled_states_eV": 0.181, "mean_splitting_in_the_bottom_1_eV_of_empty_states_eV": 0.21, "largest_splitting_in_those_filled_states_eV": 1.047, "largest_spin_polarisation_of_a_current_percent": 20, "is_clearly_below_other_sorts_of_order": null, "best_other_order_less_best_altermagnet_meV_per_magnetic_atom": 4.1}, "ground_state": {"method": "r²SCAN", "program": "dft", "energy_above_hull_meV_per_atom": null, "magnetic_order": "antiferromagnetic"}, "notes_on_the_results": {"notes": ["It is an altermagnet, of d-wave type. No translation or inversion takes one spin's atoms to the other's, but a fourfold rotation does. So the two spins' bands are split, with a sign that changes across two surfaces through Γ. Of the orders that were searched, the best that isn't an altermagnet lies 4.6 meV per V higher. That compares the best order of each sort on the structure and k-points of the search's rougher runs, and so leaves out what each gains by relaxing. An order that alternates from cell to cell is no altermagnet. For each of the 5 distinct ways to double the cell, the one that is most like this order was also run, with no atom moved from this order's own relaxed structure. The lowest of those, which alternates across the (001) planes, lies 4.1 meV per V higher. Of the others, 2 couldn't be compared, since they turned into an altermagnet as the electrons converged. The energy that is given for the best other order counts the lowest of the doubled cells too.", "The splittings leave out spin–orbit coupling, and are between each band and the same band of the other spin at its k-point. A mean splitting is over a mesh of 1,009 k-points that is skewed to keep off the planes where symmetry allows no splitting. The largest splitting found in the top 1 eV of the filled states is 1.05 eV, between −0.65 and +0.39 eV from the Fermi level, at a point near k = (0.5, 0.29, 0). Bands are paired in order of energy, which understates a splitting where they cross. By BoltzTraP2, at 300 K and with one relaxation time for both spins, a current is polarised by up to 20%, one way along [0 1 0] and the other way along [1 0 0]. Here k is in the reciprocal axes of the conventional cell."]}, "run_times": {"this_property": ["r²SCAN single point with band energies (4 atoms, 3,600 k-points, bands at 504 k-points, spin-polarised): 14 s on 16 vCPUs (AMD EPYC).", "BoltzTraP2, band interpolation and Boltzmann transport for one spin (4 atoms, 5 bands, 565 irreducible k-points): 4 s on 16 vCPUs (Intel Xeon).", "r²SCAN single point, 9 runs (spin-polarised): from 13 s to 82 s (both of those: 8 atoms, 432 k-points) on 4 vCPUs (AMD EPYC), summing to 4.9 min.", "Together these used 24 vCPU-minutes."]}}